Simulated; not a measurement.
{"property": "capture of carriers at a defect's level", "host": "bixbyite In₂O₃", "formula": "In2O3", "space_group": "Ia-3", "defect": "Mo on a site of In next to an interstitial O", "symbol": "Mo_In–O_i", "level": "(+1/0)", "lies_on": "site 2 of In's 2 kinds (6 O at a mean 2.19 Å in the crystal)", "series": ["Capture at the levels of Mo_In–O_i in bixbyite In₂O₃", "Capture at the (+1/0) level of Mo_In in bixbyite In₂O₃, alone and with a neighbouring defect", "Capture at the (+1/0) level of O_i in bixbyite In₂O₃, alone and with a neighbouring defect"], "method": "Every value is calculated by DFT, and not measured, in our plane-wave PAW DFT code. Each is under its method's name: the screened hybrid HSE06; DD-r²SCAN, which is r²SCAN with a share of 1/ε∞ = 0.232 of unscreened exact exchange; the middle-range hybrid HISS; or plain r²SCAN, whose gap is too narrow. The cell has 160 sites, on r²SCAN's lattice, with one mean-value k-point and smooth cutoffs centred on 510 eV (HSE06 and HISS) and 540 eV (DD-r²SCAN and r²SCAN). Each charge's start came from a search of many sites, shapes and spins in r²SCAN and HSE06, on an earlier build. HSE06 relaxed those starts. To find two states that a downhill path joins, one charge's structure is then given the other charge and relaxed. Each method relaxed both states at those spins, and followed each along the line through the minima, with closed shells kept unpolarised. Lower electronic states were searched for at both minima's structures, and not at the other points. The points take a looser SCF tolerance than the default, which moved a test's energy by under 0.2 meV. Where the carrier leaves its orbital on the defect, the difference of the two curves is extended as a straight line. Levels have Kumagai and Oba's correction (Phys. Rev. B 89, 195205), and count from that method's own band edges. The ions beyond the cell are added, as a second vibration that a point charge displaces, to the relaxation energies, Huang–Rhys factors, light, barriers and cross-sections. Cross-sections follow Alkauskas, Yan and Van de Walle (Phys. Rev. B 90, 075202), on each method's anharmonic curves. All take HSE06's electron–phonon coupling with the bands within 26 meV of the edge, uncorrected for the cell's charge, and a point charge's Sommerfeld factor at HSE06's harmonic mean mass. That analysis is by our own code. There is no spin–orbit coupling, dispersion term, vibrational entropy or narrowing of the gap by vibrations.", "lab_check": {"result": "This kind missed most of the marks that were set before it was compared with measurements. Only its levels passed. The figures are HSE06's, mostly for Si, Ge and GaN, and no gate oxide or silicon nitride was checked.", "levels": "Passed in HSE06 and DD-r²SCAN, and missed in the other two. 55 of 57 were found, and missed by 0.13 eV on average (10% of the gap), and by up to 0.67. DD-r²SCAN's missed by 0.13, HISS's by 0.18 and r²SCAN's by 0.28. Differences within a host missed by 0.14 eV, which is 90% of their mean size, though those over 0.2 eV had the right sign in 93% of pairs. The only three in oxides (Ga₂O₃ and ZnO) were all about 0.4 eV too shallow (34 to 71% of their depth). HSE06's gaps of GaN and AlN are 8% too narrow, and the other hybrids' 5 to 16% too wide. Oxides' gaps may be further off.", "relaxation_energies": "Missed. 20 were too large by 0.17 eV on average (53% of the measured mean), as an offset and not a factor, and the other hybrids' were larger still. In GaN about 0.07 eV of that comes from how the measured ones are defined. Changes within a host were good to 28%, and those over 0.1 eV had the right sign in 96% of pairs. Ten phonon energies were 37% too low, largely as they leave out the ions beyond the cell.", "light": "Missed. All 16 energies were too low, by 0.45 eV on average (17%; DD-r²SCAN's missed by 12% and HISS's by 11%) and by up to 1.3 in ZnO, though changes over 0.2 eV within a host all had the right sign. Ten widths in GaN were within 11% on average, but their order was unreliable.", "cross_sections": "Missed badly. 30 of 44 got a value. The 16 that release under three times their relaxation energy were off by a median factor of 10, and by up to 10⁵. The other 14 were off by a median factor of about 6,000, and by up to 10¹⁰ or more, nearly all too low, as were all 7 at attractive centres.", "barriers": "Missed. The cross-sections' own had a value for only 11, which missed by 0.02 eV on average, or as much as their size. Of the 16 classical barriers on the curves, 8 were under 0.1 eV, and the rest were 0.12 to 2.3 eV. So a high barrier or a small cross-section here doesn't show that the real capture is slow."}, "known_error": "A random sample, of 69 levels of 25 defects, was repeated in HSE06 in a cell about twice as large, at one k-point. In gaps over 2 eV the levels moved by 0.3% of the gap on average, the relaxation energies by 1.5% of their mean and the barriers by 5% of theirs. In narrower gaps those were 1.3%, 7% and 27%, the last mostly in a few cases. Cross-sections typically moved under twofold, but at worst by over 10⁵ (in Ge). By the later, fuller set of those repeats, about one in nine distances between the minima, and one in seven Huang–Rhys factors, moved by 10% or more. Searching 26 crossings in all coordinates changed their barriers by about 20% of their mean, and lowered 5 by over 0.1 eV. In a small cell, VASP's HSE06 repeated 172 sums of the two relaxation energies to 0.3% of their mean in the wider gaps, and to 0.5% in the narrower. In one more it ended in another electronic state, and was 55% higher. A barrier that rests on an extended curve is rough. Searching 61 defects again, with three times the random moves, found a lower state at 7 of their 183 stable charges (4%).", "definitions": "Q is the mass-weighted distance along the straight line from the higher charge's minimum (x = 0) to the lower's (x = 1). A charge's relaxation energy is its energy at the other's structure above its own minimum. Its phonon energy is from the cell's curvature along Q about that minimum, and its Huang–Rhys factor counts the phonons in its relaxation. A barrier on the curves is the least classical energy at which the two states meet, with the carrier at its band's edge. Tunnelling or a crossing off the line can make a real activation energy far lower, and a repulsive centre's field adds to it. Marcus's is (released − λ)²/4λ, for the mean relaxation energy λ, where the two are within twofold. A capture is inverted if it releases more than the final charge's relaxation energy. Light's energies are vertical ones, between the level and that band's edge. They're given where they lie in the gap and both charges keep the carrier on the defect, and don't show that it glows. A width is at half height, for a Gaussian. It takes one vibration along the line for all those in the cell, and so is narrower than they would give wherever soft and stiff ones both take part. A cross-section is for direct capture by many phonons alone, into one final structure, and is the coefficient over √(3kT/m), with the density-of-states mass. It leaves out capture through excited or hydrogen-like states, other vibrations, Auger capture and light, so a real one can be far larger. The carrier is taken to be in its band, though many oxides trap holes by themselves. A host's atom between the sites, with an empty site beside it, has sometimes just swung aside by about 1 Å, with its bonds whole. A small v is a vacancy.", "notes_with_values_in_HSE06_unless_they_name_another_method": ["In this host HSE06 traps a hole with no defect, about 0.12 eV from its band's edge. So a defect binds one only by as much as its level is deeper than that.", "Some of these results are doubtful; see the notes after them."], "band_gap_eV": {"HSE06": 2.6, "DD-r²SCAN": 3.52, "HISS": 3.55, "r²SCAN": 1.67}, "level_above_valence_band_eV": {"HSE06": 2.32, "DD-r²SCAN": 2.65, "HISS": 2.51, "r²SCAN": 1.81}, "distance_between_the_minima_u½Å": {"HSE06": 2.36, "DD-r²SCAN": 2.42, "HISS": 2.73, "r²SCAN": 2.07}, "longest_move_of_an_atom_Å": {"HSE06": 0.17, "DD-r²SCAN": 0.18, "HISS": 0.21, "r²SCAN": 0.16}, "part_of_each_relaxation_energy_from_ions_beyond_the_cell_eV": 0.22, "states": [{"charge": 1, "net_spin_μB": 0, "structure_in_HSE06": "One O lies between the sites, with 1 Mo at 1.76 Å, 2 In at 2.24 to 2.37 Å and 6 O at 2.32 to 2.86 Å. One Mo lies 0.34 Å from a 6-fold site of In, with 7 O at 1.76 to 2.52 Å. Those two atoms are 1.76 Å apart. Of the host's other atoms, these have drawn apart: O–In from 2.21 to 3.16 Å.", "relaxation_energy_eV": {"HSE06": 0.82, "DD-r²SCAN": 0.86, "HISS": 0.93, "r²SCAN": 0.7}, "phonon_energy_meV": {"HSE06": 31, "DD-r²SCAN": 32, "HISS": 30, "r²SCAN": 32}, "Huang_Rhys_factor": {"HSE06": 22.0, "DD-r²SCAN": 23.0, "HISS": 27.0, "r²SCAN": 18.0}}, {"charge": 0, "net_spin_μB": 1, "structure_in_HSE06": "One O lies between the sites, with 1 Mo at 1.79 Å, 2 In at 2.21 to 2.30 Å and 5 O at 2.32 to 2.82 Å. One Mo lies on a 6-fold site of In, with 7 O at 1.79 to 2.38 Å. Those two atoms are 1.79 Å apart. Of the host's other atoms, these have drawn apart: O–In from 2.21 to 2.91 Å.", "relaxation_is_a_rough_one_from_an_extended_curve_in": "r²SCAN", "relaxation_energy_eV": {"HSE06": 0.84, "DD-r²SCAN": 0.9, "HISS": 1.0, "r²SCAN": 0.66}, "phonon_energy_meV": {"HSE06": 30, "DD-r²SCAN": 31, "HISS": 29, "r²SCAN": 30}, "Huang_Rhys_factor": {"HSE06": 24.0, "DD-r²SCAN": 25.0, "HISS": 30.0, "r²SCAN": 18.0}}], "electron_capture": {"reaction": "Mo_In–O_i(+1) + e⁻ → Mo_In–O_i(0)", "centre": "attractive", "energy_released_eV": {"HSE06": 0.28, "DD-r²SCAN": 0.87, "HISS": 1.03, "r²SCAN": -0.14}, "barrier_on_the_curves_eV": {"HSE06": 0.09, "DD-r²SCAN": 0.0, "HISS": 0.0}, "Marcus's_barrier_eV": {"HSE06": 0.09, "DD-r²SCAN": 0.0, "HISS": 0.0, "r²SCAN": 0.25}, "absorbed_light_that_frees_the_carrier_eV": {"HSE06": 1.1, "DD-r²SCAN": 1.73, "HISS": 1.97, "r²SCAN": 0.56}, "doubts_on_the_cross_section": "The coupling along the line is very weak, as it is where symmetry forbids it, so other vibrations, or a band just past the edge, may carry the capture. With the coupling at Mo_In–O_i(+1) instead, HSE06 gives 1.7e-18 cm². An attractive centre often captures much faster through its hydrogen-like states.", "direct_multiphonon_cross_section_at_300_K_cm²": {"HSE06": 1.8e-17, "DD-r²SCAN": 8e-16, "HISS": 1e-15, "r²SCAN": 1.3e-20}, "its_range_among_the_hybrids_in_decades": 1.7, "in_HSE06": {"coupling_eV_per_u½Å": 0.0038, "coupling_taken_at": "Mo_In–O_i(0)", "Sommerfeld_factor_at_300_K": 7.3, "coefficient_at_300_K_cm³_per_s": 4.4e-10, "cross_section_cm²": {"150 K": 8.2e-18, "450 K": 2.4e-17}, "its_activation_energy_near_300_K_eV": 0.03}}, "hole_capture": {"reaction": "Mo_In–O_i(0) + h⁺ → Mo_In–O_i(+1)", "centre": "neutral", "energy_released_eV": {"HSE06": 2.32, "DD-r²SCAN": 2.65, "HISS": 2.51, "r²SCAN": 1.81}, "Marcus's_barrier_eV": {"HSE06": 0.67, "DD-r²SCAN": 0.89, "HISS": 0.62, "r²SCAN": 0.47}, "emitted_light_eV": {"HSE06": 1.5, "DD-r²SCAN": 1.79, "HISS": 1.58, "r²SCAN": 1.11}, "its_width_at_0_K_eV": {"HSE06": 0.42, "DD-r²SCAN": 0.43, "HISS": 0.43, "r²SCAN": 0.4}, "absorbed_light_that_frees_the_carrier_eV": {"HISS": 3.51}, "direct_multiphonon_cross_section_at_300_K_cm²": {"HSE06": 5.1e-23, "DD-r²SCAN": "under 1e-24", "HISS": 2.1e-23, "r²SCAN": 3.7e-20}, "in_HSE06": {"coupling_eV_per_u½Å": 0.0077, "coupling_taken_at": "Mo_In–O_i(+1)", "Sommerfeld_factor_at_300_K": 1.0, "coefficient_at_300_K_cm³_per_s": 2.6e-16, "cross_section_cm²": {"150 K": 3.1e-24, "450 K": 8.3e-22}, "its_activation_energy_near_300_K_eV": 0.16}}, "agreement_between_methods": {"the_level_lies": {"in the gap's upper half": "HSE06, DD-r²SCAN and HISS", "outside the gap": "r²SCAN"}, "the_lower_barrier_on_the_curves_is": {"the electron's": "HSE06, DD-r²SCAN, HISS and r²SCAN"}, "the_electron's_capture_is": {"not inverted": "HSE06, DD-r²SCAN and r²SCAN", "inverted": "HISS"}, "the_hole's_capture_is": {"inverted": "HSE06, DD-r²SCAN, HISS and r²SCAN"}, "range_of_λ_among_the_hybrids_as_percent_of_its_mean": 16}, "atoms_in_HSE06": {"orbital_that_takes_the_carrier": "By Löwdin's projections at x = 0.5 and one k-point, which can make like atoms differ, it has 67% on Mo1 (mostly d) and 7% on O2 (mostly p), and 1% on the half of the atoms that is furthest from the defect.", "bonds_and_near_distances_that_change_most_Å_from_+1_to_0": ["O8–Mo1 2.521 → 2.379", "Mo1–O3 1.903 → 2.042", "O2–Mo1 1.824 → 1.947", "O2–In4 2.287 → 2.170", "In3–O3 2.403 → 2.290", "O2–In5 2.171 → 2.084"], "columns": "atom | place at x = 0, in Å from the defect's middle | move to x = 1, in Å | moments at x = 0 and 1, in μB | Bader charges likewise", "nearest_atoms": ["Mo1 | -0.51 -0.67 0.26 | -0.08 0.00 0.03 | 0.00 0.83 | 2.90 2.64", "O1 | 0.51 0.67 -0.26 | -0.07 0.02 -0.01 | 0.00 -0.02 | -1.02 -1.07", "O2 | 0.44 -0.53 1.81 | 0.10 0.14 0.04 | 0.00 0.04 | -1.12 -1.23", "O3 | 0.74 -1.85 -0.56 | 0.03 -0.04 -0.07 | 0.00 0.03 | -1.22 -1.28", "O5 | -1.85 0.42 1.43 | -0.03 0.03 0.02 | 0.00 0.01 | -1.28 -1.28", "O6 | -1.78 -2.09 -0.67 | -0.03 -0.03 -0.03 | 0.00 0.01 | -1.26 -1.28", "In1 | 2.26 1.77 0.62 | -0.07 -0.07 0.03 | 0.00 0.00 | 1.99 1.99", "In2 | -0.29 1.98 -2.07 | 0.00 -0.03 0.03 | 0.00 0.01 | 2.01 2.01", "O7 | 1.31 2.98 -0.82 | 0.01 0.00 0.02 | 0.00 0.00 | -1.30 -1.30", "O8 | -1.50 -2.26 1.94 | 0.06 0.06 -0.06 | 0.00 0.00 | -1.28 -1.29", "O9 | 3.21 0.55 -0.84 | -0.01 -0.01 0.01 | 0.00 0.00 | -1.30 -1.30", "In3 | 2.22 -0.85 -2.17 | -0.05 -0.01 0.05 | 0.00 0.00 | 1.98 1.99", "In4 | -0.36 1.27 2.98 | 0.02 -0.03 0.00 | 0.00 0.01 | 1.98 1.97", "In5 | 2.20 -0.95 3.01 | -0.01 0.00 -0.02 | 0.00 0.01 | 2.00 1.99"]}, "curves_in_HSE06": {"columns": "x | Q in u½Å | the cell's energy in eV above its own minimum, of Mo_In–O_i(+1) | of Mo_In–O_i(0). Brackets mark a point that the curve leaves out, as one charge's electrons are changing their state there or before it, and a dash one that wasn't obtained.", "points": ["-1.84 | -4.35 | 2.616 | –", "-1.38 | -3.26 | 1.416 | –", "-0.93 | -2.20 | 0.616 | –", "-0.47 | -1.11 | 0.152 | (0.924)", "0.00 | 0.00 | 0.000 | 0.615", "0.25 | 0.59 | 0.040 | 0.346", "0.75 | 1.77 | 0.341 | 0.038", "1.00 | 2.36 | 0.593 | 0.000", "1.48 | 3.49 | 1.244 | 0.136", "2.01 | 4.74 | 2.199 | 0.595", "2.55 | 6.03 | 3.432 | 1.397", "3.13 | 7.39 | 5.004 | 2.601"]}, "host_crystal": {"primitive_cell_Å": ["5.0785 5.0785 5.0785", "5.0785 -5.0785 -5.0785", "-5.0785 5.0785 -5.0785"], "supercell_matrix": [[-1, 1, 0], [-1, -1, -2], [-1, -2, -1]], "nearest_image_Å": 14.4, "means_over_directions_in_r²SCAN": {"optical_permittivity": 4.31, "static_permittivity": 10.5, "mean_longitudinal_optical_phonon_meV": 70}, "masses_of_one_band_and_valley_in_HSE06": {"electron": {"density_of_states": 0.22, "harmonic_mean": 0.22}, "hole": {"density_of_states": 5.0, "harmonic_mean": 4.4}}}, "notes_on_the_results": {"notes_with_values_in_HSE06_unless_they_name_another_method": ["In r²SCAN the level lies outside the gap, so one of the two charges would give up its carrier to a band."]}, "run_times": ["HSE06 relaxation and search for lower electronic states in our DFT code, 3 runs (161 atoms): 28 to 40 s each on one H100.", "HSE06 in our DFT code: both charges' relaxations, the points of both curves, and the searches for lower electronic states (161 atoms): 271 s on one H100.", "HSE06 relaxation of the perfect supercell, and band edges in the primitive cell, in our DFT code (160 atoms): 18 s on one H200.", "HSE06 electron–phonon couplings with the band edges in our DFT code (161 atoms): 272 s on one H100.", "DD-r²SCAN in our DFT code: both charges' relaxations, the points of both curves, and the searches for lower electronic states (161 atoms): 376 s on one H100.", "DD-r²SCAN relaxation of the perfect supercell, and band edges in the primitive cell, in our DFT code (160 atoms): 17 s on one H100.", "HISS in our DFT code: both charges' relaxations, the points of both curves, and the searches for lower electronic states (161 atoms): 285 s on one H100.", "HISS relaxation of the perfect supercell, and band edges in the primitive cell, in our DFT code (160 atoms): 38 s on one H200.", "r²SCAN in our DFT code: both charges' relaxations, the points of both curves, and the searches for lower electronic states (161 atoms): 1,348 s on 32 vCPUs (Intel Xeon Platinum 8488C).", "r²SCAN relaxation of the perfect supercell, and band edges in the primitive cell, in our DFT code (160 atoms): 28 s on 32 vCPUs (AMD EPYC)."]}